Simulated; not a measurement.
{"formula": "LiCrHfS4", "space_group": "Imma", "property": "magnetic ordering temperature, exchange couplings and magnons", "method": {"name": "r²SCAN fit to collinear orders' energies, with a classical Monte Carlo", "program": "The DFT code and UppASD 6.0.2", "known_error": "On insulators in our tests, it came within a quarter of the measured ordering temperature for 8 of 17, and was mostly too high."}, "notes": ["The couplings are from the energies of collinear orders, with the relaxed crystal held. 14 runs were made, in cells of up to 28 atoms. The k-meshes have 24 to 45 points.", "The magnons are from linear spin-wave theory without anisotropy.", "The Curie–Weiss temperature is much rougher than an ordering temperature, and can have the wrong sign where couplings compete.", "A coupling's neighbours are the number of such pairs that an atom of its first site has, on average.", "With the same couplings, quantum spins S would have mean-field and Curie–Weiss temperatures (S + 1)/S times as large as these classical ones.", "For Cr, Mn, Fe and Ni, r²SCAN's couplings are about 1.2 to 2.2 times too strong (judging by Alaei et al., arXiv:2504.15764). Classical spins order too low, which partly hides that in the temperature.", "The values leave out spin–orbit coupling.", "The remaining notes are on the crystal's structure and ground state.", "r²SCAN can choose the wrong magnetic order, or give one to a crystal that really has none."], "caution": "The crystal's structure or ground state is in some doubt; see the notes after the results.", "structure": {"cell": {"a": 7.257, "b": 7.384, "c": 10.22}, "sites": [["Li", "4e", 0, 0.25, 0.633], ["Cr", "4c", 0.25, 0.25, 0.25], ["Hf", "4a", 0, 0, 0], ["S", "8h", 0, 0.0285, 0.2472], ["S", "8i", 0.241, 0.25, 0.01]], "relaxed_in": "r²SCAN", "starting_structure": "a calculated one from the Alexandria database"}, "values": {"neel_temperature_K": 60, "mean_field_temperature_K": 100, "curie_weiss_temperature_K": 32, "model_keeps_the_order": true, "magnon_bandwidth_meV": 32, "fastest_magnon_speed_km_per_s": 4.6, "slowest_magnon_speed_km_per_s": 3.2, "mean_spins_with_what_they_induce_μB": {"Cr": 3.0}, "chief_couplings": [{"pair": "Cr–Cr", "distance_Å": 3.63, "neighbours": 2, "spins": "parallel", "J_meV": 10.0}, {"pair": "Cr–Cr", "distance_Å": 6.3, "neighbours": 4, "spins": "opposed", "J_meV": -0.07}, {"pair": "Cr–Cr", "distance_Å": 7.26, "neighbours": 2, "spins": "parallel", "J_meV": -1.4}, {"pair": "Cr–Cr", "distance_Å": 7.27, "neighbours": 4, "spins": "opposed", "J_meV": -1.8}, {"pair": "Cr–Cr", "distance_Å": 7.27, "neighbours": 4, "spins": "opposed", "J_meV": -0.3}, {"pair": "Cr–Cr", "distance_Å": 7.38, "neighbours": 2, "spins": "parallel", "J_meV": -0.08}]}, "ground_state": {"method": "r²SCAN", "program": "dft", "energy_above_hull_meV_per_atom": 3, "magnetic_order": "antiferromagnetic"}, "notes_on_the_results": {"notes": ["They are fitted to E = −Σ J e·e over pairs of unit vectors, so a positive J favours parallel spins. There are 6 couplings, out to 7.4 Å, which take in those of longer bonds. The fit misses the energies by 0.04 meV per spin, where those energies span 28 meV per spin.", "All of one atom's couplings add up to: Cr +25.9 meV. In such a sum each counts as positive where it favours this order. In the model, parallel spins lie 8.8 meV per spin above this order, with the structure held.", "In the model this order is stable against every small turn, so no spiral, canting or other order lies lower.", "The remaining notes are on the crystal's structure and ground state.", "Without a U, the gap in r²SCAN of a compound with moments on an open d shell can be several times too narrow."]}, "run_times": {"this_property": ["r²SCAN single point, 5 runs (spin-polarised): from 12 s (14 atoms, 45 k-points) to 84 s (28 atoms, 24 k-points) on 4 vCPUs (Intel Xeon), summing to 3.0 min.", "r²SCAN single point, 9 runs (28 atoms, 24 k-points, spin-polarised): 11 to 27 s each on 16 vCPUs (Intel Xeon), summing to 2.7 min.", "UppASD, classical Heisenberg Monte Carlo temperature scan with the model's ground state and spin waves (4 spins and 36 couplings per cell, supercells of some thousands of spins): 14 s on 16 vCPUs (Intel Xeon).", "Together these used 58 vCPU-minutes."]}}